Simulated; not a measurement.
{"formula": "Y3PtIn3Si2", "space_group": "P-62m", "property": "relaxed structure and formation energy", "method": {"name": "r²SCAN", "program": "dft", "known_error": "On alloys and other crystals with few anions or none in our tests, it missed measured formation enthalpies by 0.05 eV per atom and volumes by 1.5% on average. Its competing phases and elements may have used any of our builds. Put on one zero, their energies agreed within 0.13 meV per atom in nine of ten, but about one magnetic run in fifty ended in another state."}, "notes": ["A learned potential took the relaxation's first steps, and DFT finished it. No distortion of lower symmetry was looked for, except any that an order of spins or orbitals brings, so the crystal may be unstable against one.", "The values with spin–orbit coupling rest on a further run, with no atom moved. All the others leave it out.", "The hull is built from a list of measured and predicted phases of these elements, in the same method. Most of those were relaxed by a learned potential and then loosely by DFT, which in a few left the potential's cell as it was.", "In our tests the cohesive energies of 22 transition metals missed by 0.4 eV per atom on average, and a compound carries its elements' errors in proportion.", "The states at the Fermi level are averaged over about 0.1 eV.", "The formation energy is relative to hcp Y (ferromagnetic in r²SCAN, unlike the real metal; the moments lower that metal by about 40 meV per Y atom), fcc Pt, tetragonal In and diamond Si.", "Our list of phases has no other structure of this formula, so none was compared."], "structure": {"cell": {"a": 7.233, "c": 4.307}, "sites": [["Y", "3f", 0.41, 0, 0], ["Pt", "1a", 0, 0, 0], ["In", "3g", 0.7516, 0, 0.5], ["Si", "2d", "1/3", "2/3", 0.5]], "relaxed_in": "r²SCAN", "before_relaxation": {"source": "a calculated one from the Alexandria database", "space_group": "P-62m", "cell": {"a": 7.275, "c": 4.31}, "sites": [["Y", "3f", 0.4106, 0, 0], ["Pt", "1a", 0, 0, 0], ["In", "3g", 0.7503, 0, 0.5], ["Si", "2d", "1/3", "2/3", 0.5]]}}, "values": {"formation_energy_eV_per_atom": -0.798, "energy_above_hull_meV_per_atom": 80, "cohesive_energy_eV_per_atom": 4.64, "band_gap_eV": 0.0, "states_at_fermi_level_per_eV_per_atom": 0.48, "unenhanced_sommerfeld_coefficient_mJ_per_K2_per_mol_of_atoms": 1.12, "density_g_per_cm3": 7.34, "volume_Å3_per_atom": 21.68, "magnetic_order": "none", "formation_energy_with_spin_orbit_eV_per_atom": -0.796, "band_gap_with_spin_orbit_eV": 0.0, "states_at_fermi_level_with_spin_orbit_per_eV_per_atom": 0.48, "dimensions_of_bonding": 3, "is_polar": false, "nearest_neighbours_Å": {"In–Si": 2.77, "Pt–In": 2.8, "Y–Pt": 2.97}, "neighbours": {"Y": "1 Pt at 2.97 Å, 4 Si at 3.07 Å and 6 In (2 at 3.28 and 4 at 3.37 Å)", "Pt": "6 In at 2.80 Å and 3 Y at 2.97 Å", "In": "2 Si at 2.77 Å, 2 Pt at 2.80 Å, 2 In at 3.11 Å and 6 Y (2 at 3.28 and 4 at 3.37 Å)", "Si": "3 In at 2.77 Å and 6 Y at 3.07 Å"}, "shortest_distances_of_other_pairs_Å": {"Y–Y": 3.79}, "lowest_mixture_of_other_formulas": [{"formula": "Y2PtSi3", "space_group": "P6/mmm", "share_of_atoms": 0.444, "formation_energy_eV_per_atom": -1.089, "structure_is_by_analogy": true}, {"formula": "Y3PtIn5", "space_group": "P-62m", "share_of_atoms": 0.333, "formation_energy_eV_per_atom": -0.789, "structure_is_by_analogy": true}, {"formula": "Y3In5", "space_group": "Pnma", "share_of_atoms": 0.148, "formation_energy_eV_per_atom": -0.621, "structure_is_from": "the Materials Project"}, {"formula": "YIn3", "space_group": "Pm-3m", "share_of_atoms": 0.074, "formation_energy_eV_per_atom": -0.528, "structure_is_from": "the Materials Project"}], "energy_above_that_mixture_meV_per_atom": 80}, "notes_on_the_results": {"notes": ["No lower state came from starting with parallel spins."]}, "run_times": {"relaxation_and_ground_state": ["The learned potential PET-MAD, first guess at the structure, which DFT may not use (9 atoms): 10 s on 4 vCPUs (Intel Xeon).", "r²SCAN single point, 5 runs (9 atoms): from 10 s (200 k-points, light settings) to 27 s (96 k-points, spin-polarised) on 4 vCPUs (Intel Xeon), summing to 1.7 min.", "r²SCAN relaxation (9 atoms, 225 k-points, 5 steps): 23 s on 4 vCPUs (Intel Xeon).", "r²SCAN relaxation (9 atoms, 588 k-points, 4 steps): 8 s on 16 vCPUs (AMD EPYC).", "r²SCAN single point with band energies (9 atoms, 324 k-points, bands at 116 k-points): 8 s on 16 vCPUs (AMD EPYC).", "r²SCAN single point with density of states (9 atoms, 112 k-points, 896-point k-mesh for the density of states): 31 s on 4 vCPUs (Intel Xeon).", "r²SCAN+SOC single point with density of states (9 atoms, 112 k-points, 896-point k-mesh for the density of states): 19 s on 16 vCPUs (AMD EPYC).", "Together these used 20 vCPU-minutes."]}}